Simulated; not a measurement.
{"material": "GaN with In on 8.33% of the cation sites, as a (0001) film at -3% biaxial strain", "series": ["GaN with 4 X on cation sites, in a cell of 48 formula units, as a film at -3% strain: the element X changes", "GaN with 4 In on cation sites, in a cell of 48 formula units, as a film: the strain changes", "GaN with n In on cation sites, in a cell of 48 formula units, as a film at -3% strain: the number n changes"], "method": "Plane-wave PAW DFT in our DFT code, with static nuclei, in a neutral periodic cell of 48 formula units, Ga44In4N48. Structures were searched with the learned potential PET-MAD, which also proposed the steps, and relaxed on r²SCAN+rVV10's forces at the k-point (¼, ¼, ¼). Values in r²SCAN, PBEsol and LDA are each relaxed again in that functional, on its own lattice, and HSE06's are single points on the r²SCAN+rVV10 structures. Energies, gaps and charges are taken on four k-points that include Γ, after a search for lower electronic states, which also tries spin in the main method, and in the others if the gap is narrow. A gap is between the last filled and the first empty level there, a defect's included. The smooth cutoff is centred at 570 eV, or 510 eV in HSE06. The film is a bulk cell with no surfaces, whose plane is held at this strain from the same composition's stress-free wurtzite phase (positive is tensile). Its height is free. The cations are in one fixed quasi-random arrangement. Coordinations are Hoppe's effective ones, with their weighted bond lengths. The layered structure is the wurtzite's own cell, relaxed with each column's mean buckling held at zero, so it needn't be a minimum. Two cells' levels are lined up by the mean electrostatic potential at their N atoms. There is no vibrational, surface or interface energy.", "known_errors": ["The checks against measurements give mean differences, for r²SCAN+rVV10 unless another method is named. Our marks were set beforehand. A value's is in brackets, and changes between compositions or stresses have to be within 50% of their size, with 80% going the right way.", "The lattice constant a, against AlScN and GaScN films: 0.8% off on 13 values (mark 1%); the changes are 31% off; 9 of 9 go the right way. This met our marks.", "The ratio c/a, against AlScN, AlBN, GaScN and ZnMgO films: 0.9% off on 20 values (mark 1.5%); the changes are 33% off; 12 of 12 go the right way. This met our marks.", "The HSE06 gap, against AlScN, AlBN, AlYN and ZnMgO films: 12% off on 13 values (mark 10%); the changes are 39% off; 7 of 8 go the right way. This missed our marks.", "The dopant's share past which rock salt is lower than wurtzite, against where it first appears in films: 33% off on 4 values (mark 25%). This missed our marks. It's 49% against 35 to 40% in AlScN, 37% against 58% in ZnMgO, and 19% against 30% in AlCrN.", "Other dopants weren't checked, nor the effects of vacancies or strain.", "VASP's r²SCAN+rVV10 differs by 1% on 7 energies (of 339 meV per formula unit on average).", "In undoped crystals, on 33 energies (of 350 meV per formula unit on average), the differences from the RPA are 3% for r²SCAN+rVV10, 5% for r²SCAN, 9% for PBEsol, 6% for LDA and 4% for HSE06.", "A doped cell's stress-free phases are searched twice, the second time harder. So a lower form may remain.", "Another quasi-random arrangement of the dopants changed 36 energies between phases by 5% on average, and 27 meV per formula unit at most."], "doubts": ["Some of these results are doubtful; see the notes after them."], "energy_over_the_wurtzite_phase_meV_per_formula_unit": {"layered hexagonal (held flat)": {"r²SCAN+rVV10": 687.4, "r²SCAN": 659.4, "PBEsol": 646.9, "LDA": 686.4, "HSE06": 663.9, "methods_agree_on_the_sign": "yes"}}, "lowest_of_these": {"r²SCAN+rVV10": "wurtzite", "r²SCAN": "wurtzite", "PBEsol": "wurtzite", "LDA": "wurtzite", "HSE06": "wurtzite"}, "changes": {"from": "GaN with In on 8.33% of the cation sites, as a (0001) film at 0% biaxial strain", "the layered hexagonal (held flat) phase's energy over the wurtzite phase's, in meV per formula unit": {"r²SCAN+rVV10": 119.2, "r²SCAN": 101.3, "PBEsol": 104.9, "LDA": 116.4, "HSE06": 97.6, "methods_agree_on_the_sign": "yes"}, "the wurtzite phase's gap, in eV": {"r²SCAN+rVV10": 0.05, "r²SCAN": 0.06, "PBEsol": 0.04, "LDA": 0.03, "HSE06": 0.07, "methods_agree_on_the_sign": "too close to tell"}, "the wurtzite phase's last filled and first empty levels, in eV": {"HSE06": [0.09, 0.17]}}, "phases": {"wurtzite": {"search": "PET-MAD relaxed 17 starts, of which 17 kept this phase, and r²SCAN+rVV10 refined 1.", "r²SCAN+rVV10": {"a_A": 3.111, "c_A": 5.3, "c_over_a": 1.704, "mean_u": 0.3686, "least_and_most_buckling_of_a_column_A": [0.62, 0.74], "volume_per_cation_site_A3": 22.2, "by_element": {"Ga": {"coordination": 4.0, "bond_A": 1.92, "bader_charge_e": 1.67}, "In": {"coordination": 4.0, "bond_A": 2.085, "bader_charge_e": 1.58}, "N": {"coordination": 3.9, "bond_A": 1.928, "bader_charge_e": -1.67}}, "mean_stress_in_the_plane_GPa": -14.4}, "r²SCAN": {"a_A": 3.118, "c_A": 5.309}, "PBEsol": {"a_A": 3.115, "c_A": 5.311}, "LDA": {"a_A": 3.086, "c_A": 5.266}, "gap_eV": {"r²SCAN+rVV10": 2.1, "r²SCAN": 2.11, "PBEsol": 1.64, "LDA": 1.85, "HSE06": 3.0}}, "layered hexagonal (held flat)": {"r²SCAN+rVV10": {"a_A": 3.111, "c_A": 5.906, "c_over_a": 1.899, "mean_u": 0.5, "least_and_most_buckling_of_a_column_A": [0.0, 0.0], "volume_per_cation_site_A3": 24.74, "by_element": {"Ga": {"coordination": 3.2, "bond_A": 1.85, "bader_charge_e": 1.64}, "In": {"coordination": 3.3, "bond_A": 2.069, "bader_charge_e": 1.61}, "N": {"coordination": 3.1, "bond_A": 1.857, "bader_charge_e": -1.64}}, "mean_stress_in_the_plane_GPa": -15.1}, "r²SCAN": {"a_A": 3.118, "c_A": 6.019}, "PBEsol": {"a_A": 3.115, "c_A": 5.928}, "LDA": {"a_A": 3.086, "c_A": 5.854}, "gap_eV": {"r²SCAN+rVV10": 1.57, "r²SCAN": 1.67, "PBEsol": 1.19, "LDA": 1.31, "HSE06": 2.4}, "last_filled_and_first_empty_levels'_shifts_from_the_wurtzite_phase_eV": {"HSE06": [-0.06, -0.67]}}}, "r²SCAN+rVV10_structure_of_the_wurtzite_phase": {"cell_A": [[9.332, 0.0, 0.0], [0.0, 10.775, 0.0], [0.0, 0.0, 10.6]], "fractional_positions": {"Ga": "0.9991 0.0014 0.9997; 0.1655 0.2500 0.9995; 0.0012 0.1669 0.2497; 0.1634 0.4165 0.2469; 0.9965 0.9999 0.4990; 0.1628 0.2510 0.4993; 0.0000 0.1670 0.7488; 0.1621 0.4165 0.7538; 0.9985 0.5005 0.9996; 0.1649 0.7497 0.0003; 0.0015 0.6667 0.2493; 0.1639 0.9161 0.2459; 0.9961 0.4993 0.4996; 0.1623 0.7512 0.4986; 0.0009 0.6657 0.7490; 0.1625 0.9159 0.7540; 0.3326 0.0000 0.9998; 0.5007 0.2468 0.0043; 0.3307 0.1684 0.2473; 0.5015 0.4125 0.2467; 0.5040 0.2477 0.4954; 0.3315 0.1654 0.7529; 0.3308 0.5016 0.0050; 0.4992 0.7507 0.9968; 0.3309 0.6707 0.2475; 0.4998 0.9193 0.2459; 0.5017 0.7524 0.5040; 0.3298 0.6716 0.7534; 0.5020 0.9167 0.7539; 0.6680 0.0004 0.9995; 0.8334 0.2495 0.9989; 0.6686 0.1650 0.2495; 0.8358 0.4127 0.2496; 0.6711 0.9984 0.4989; 0.8336 0.2490 0.4990; 0.6681 0.1627 0.7483; 0.8367 0.4156 0.7499; 0.6697 0.4996 0.0012; 0.8355 0.7515 0.9963; 0.8362 0.9192 0.2487; 0.6728 0.4979 0.5014; 0.8360 0.7510 0.5037; 0.6693 0.6689 0.7494; 0.8351 0.9176 0.7498", "In": "0.3328 0.0001 0.5020; 0.5014 0.4137 0.7565; 0.3325 0.5011 0.4979; 0.6669 0.6681 0.2535", "N": "0.0005 0.0029 0.1824; 0.1652 0.2510 0.1820; 0.9990 0.1651 0.4340; 0.1518 0.4121 0.4278; 0.0004 0.0012 0.6834; 0.1672 0.2508 0.6845; 0.9999 0.1670 0.9326; 0.1657 0.4169 0.9373; 0.9980 0.5009 0.1828; 0.1648 0.7498 0.1825; 0.9981 0.6647 0.4340; 0.1526 0.9127 0.4275; 0.0000 0.4996 0.6835; 0.1646 0.7523 0.6832; 0.0005 0.6658 0.9323; 0.1649 0.9164 0.9371; 0.3311 0.0015 0.1848; 0.5006 0.2454 0.1859; 0.3316 0.1800 0.4285; 0.5148 0.4119 0.4297; 0.3316 0.9974 0.7001; 0.4995 0.2356 0.6777; 0.3331 0.1677 0.9363; 0.4989 0.4159 0.9533; 0.3331 0.5009 0.1898; 0.4890 0.7566 0.1769; 0.3337 0.6826 0.4293; 0.5134 0.9124 0.4280; 0.3210 0.5069 0.6945; 0.4991 0.7505 0.6880; 0.3318 0.6671 0.9362; 0.5009 0.9180 0.9362; 0.6685 0.9997 0.1826; 0.8347 0.2475 0.1831; 0.6698 0.1635 0.4329; 0.8342 0.4141 0.4329; 0.6678 0.9968 0.6833; 0.8328 0.2494 0.6835; 0.6665 0.1668 0.9329; 0.8338 0.4156 0.9331; 0.6696 0.4885 0.1813; 0.8459 0.7570 0.1780; 0.6680 0.6661 0.4509; 0.8340 0.9146 0.4329; 0.6789 0.5048 0.6825; 0.8364 0.7520 0.6867; 0.6672 0.6664 0.9347; 0.8337 0.9181 0.9327"}}, "notes_on_the_results": {"doubts": ["The single point of the wurtzite phase gave no value in VASP.", "The single point of the layered phase gave no value in VASP."]}, "run_times": ["one phase's search with PET-MAD, and its r²SCAN+rVV10 relaxations in our DFT code (96 atoms): 169 s on 4 vCPUs (AMD EPYC).", "one phase's search with PET-MAD, and its r²SCAN+rVV10 relaxations in our DFT code (96 atoms): 137 s on 8 vCPUs (AMD EPYC).", "one phase's r²SCAN+rVV10 relaxations in our DFT code as a clamped film, with starts and steps from PET-MAD (96 atoms): 175 s on 8 vCPUs (Intel Xeon).", "one route's r²SCAN+rVV10 relaxations and elastic bands in our DFT code, with starts and steps from PET-MAD (96 atoms): 2,941 s on 8 vCPUs (AMD EPYC 9755).", "r²SCAN+rVV10 single points in our DFT code, with a search for lower electronic states and Bader charges (96 atoms): 491 s on 8 vCPUs (AMD EPYC 9755).", "the phases, bands and saddle relaxed again in r²SCAN, in our DFT code, with steps from PET-MAD (96 atoms): 1,059 s on 8 vCPUs (AMD EPYC 9755).", "r²SCAN single points in our DFT code, with a search for lower electronic states (96 atoms): 114 s on 8 vCPUs (AMD EPYC 9755).", "the phases, bands and saddle relaxed again in PBEsol, in our DFT code, with steps from PET-MAD (96 atoms): 720 s on 8 vCPUs (AMD EPYC 9755).", "PBEsol single points in our DFT code, with a search for lower electronic states (96 atoms): 64 s on 8 vCPUs (AMD EPYC 9755).", "the phases, bands and saddle relaxed again in LDA, in our DFT code, with steps from PET-MAD (96 atoms): 672 s on 8 vCPUs (AMD EPYC 9755).", "LDA single points in our DFT code, with a search for lower electronic states (96 atoms): 97 s on 8 vCPUs (Intel Xeon 6975P-C).", "HSE06 single points in our DFT code, with a search for lower electronic states (96 atoms): 29 s on one H100."]}